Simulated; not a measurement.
{"formula": "Na4TaNb3N8", "space_group": "R-3m", "property": "band gap", "method": {"name": "HSE06, without phonons or spin–orbit coupling, but for the values that name the coupling", "program": "dft", "known_error": "In our tests on 150 semiconductors to which it gave 1 to 4 eV, HSE06 missed the measured gap by 0.3 eV on average, and was up to about 1 eV too narrow in ionic ones."}, "notes": ["Whether the gap is direct is left open, since the calculated cell is nearly 4 copies of a smaller one, whose bands it folds together.", "The change that spin–orbit coupling makes to the gap is from HSE06 made self-consistent with it.", "In our tests on 16 gaps under 4 eV, HSE06 with the coupling was 0.2 eV narrower than measured on average, and it can be 1 eV narrower in an ionic crystal."], "structure": {"cell": {"a": 6.25, "c": 16.888}, "sites": [["Na", "3a", 0, 0, 0], ["Na", "9e", 0.5, 0, 0], ["Ta", "3b", 0, 0, 0.5], ["Nb", "9d", 0.5, 0, 0.5], ["N", "6c", 0, 0, 0.2311], ["N", "18h", 0.1661, 0.8339, 0.5645]], "relaxed_in": "r²SCAN", "starting_structure": "a calculated one from the Alexandria database"}, "values": {"band_gap_eV": 1.94, "gap_type": null, "least_direct_gap_eV": null, "band_gap_with_spin_orbit_eV": 1.89}, "ground_state": {"method": "r²SCAN", "program": "dft", "energy_above_hull_meV_per_atom": 10, "band_gap_eV": 1.34, "band_gap_with_spin_orbit_eV": 1.31, "magnetic_order": "none"}, "run_times": {"this_property": ["HSE06 single point with band energies (16 atoms, 108 k-points, bands at 3 k-points): 49 s on 16 vCPUs (Intel Xeon).", "HSE06 single point (16 atoms, 25 k-points): 6 s on 16 vCPUs (Intel Xeon).", "HSE06+SOC single point (16 atoms, 25 k-points): 42 s on 16 vCPUs (Intel Xeon).", "Together these used 26 vCPU-minutes."]}}